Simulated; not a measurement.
{"material": "AlN with B on 8.33% of the cation sites, as a (0001) film at 0% biaxial strain", "series": ["AlN with 4 X on cation sites, in a cell of 48 formula units, as a film at 0% strain: the element X changes", "AlN with n B on cation sites, in a cell of 48 formula units, as a film at 0% strain: the number n changes", "Wurtzites with 4 B on cation sites, in a cell of 48 formula units, as a film at 0% strain: the host changes", "AlN with 4 B on cation sites, in a cell of 48 formula units, as a film: the strain changes"], "method": "Plane-wave PAW DFT in our DFT code, with static nuclei, in a neutral periodic cell of 48 formula units, Al44B4N48. Structures were searched with the learned potential PET-MAD, which also proposed the steps, and relaxed on r²SCAN+rVV10's forces at the k-point (¼, ¼, ¼). Values in r²SCAN, PBEsol and LDA are each relaxed again in that functional, on its own lattice, and HSE06's are single points on the r²SCAN+rVV10 structures. Energies, gaps and charges are taken on four k-points that include Γ, after a search for lower electronic states, which also tries spin in the main method, and in the others if the gap is narrow. A gap is between the last filled and the first empty level there, a defect's included. The smooth cutoff is centred at 570 eV, or 510 eV in HSE06. The film is a bulk cell with no surfaces, whose plane is held at this strain from the same composition's stress-free wurtzite phase (positive is tensile). Its height is free. The cations are in one fixed quasi-random arrangement. Coordinations are Hoppe's effective ones, with their weighted bond lengths. The dopants' and vacancies' sites aren't searched again in the reversed state, so it can differ in energy. Uniform reversal is a climbing elastic band on which the columns of atoms along c are held in step. The atoms are otherwise free. A barrier is its top over the starting state. That top wasn't tested for a second unstable direction, so a lower way may lie beside it. The polarisation is half the charge that a reversal moves along c, by Berry phases. Those phases, and the images' and the reversed state's energies, are at (¼, ¼, ¼). The steepest slope is the field along c at which the band's own path would run downhill throughout. Nothing is relaxed in a field, so it only estimates the intrinsic coercive field. Real films switch by nuclei and moving walls, at lower fields. The free path holds no atoms, and its barrier depends on the cell's size. It was searched with PET-MAD, on which its way between the saddles rests. The other methods have only the saddle that is highest in the main one.", "known_errors": ["The checks against measurements give mean differences, for r²SCAN+rVV10 unless another method is named. Our marks were set beforehand. A value's is in brackets, and changes between compositions or stresses have to be within 50% of their size, with 80% going the right way.", "The polarisation, against the remanent one of AlScN, AlBN, AlYN, AlGdN, GaScN and ZnMgO films: 7% off on 15 values (mark 10%); the changes are 37% off; 6 of 6 go the right way. This met our marks.", "The steepest slope of a uniform reversal's energy against its polarisation, in stress-free cells, against alloy films' coercive fields: 4.0 times as large on 9 values (mark 50%). This missed our marks. In clamped AlScN it's 6 times. Films switch by nuclei and moving walls.", "That slope's relative changes, against those of coercive fields: the changes are 39% off; 12 of 14 go the right way. This met our marks.", "Barriers have no measured values. Other dopants weren't checked, nor the effects of vacancies.", "VASP's r²SCAN+rVV10 differs by 1% on 6 barriers (of 228 meV per formula unit on average).", "In undoped crystals, on 24 barriers (of 409 meV per formula unit on average), the differences from the RPA are 3% for r²SCAN+rVV10, 4% for r²SCAN, 8% for PBEsol, 4% for LDA and 2% for HSE06.", "The free path is searched twice, the second time harder, and the lower sound one is kept. ", "Our DFT code warns that the Berry phases' mesh is coarse, but 2×2×4 k-points changed 7 polarisations by 0.2% at most.", "Another quasi-random arrangement of the dopants changed 12 uniform barriers by 4% on average, and 19 meV per formula unit at most."], "starting_state": {"r²SCAN+rVV10": {"a_A": 3.061, "c_A": 4.906, "c_over_a": 1.603, "mean_u": 0.3816, "least_and_most_buckling_of_a_column_A": [0.53, 0.71], "volume_per_cation_site_A3": 19.91, "by_element": {"Al": {"coordination": 4.0, "bond_A": 1.883, "bader_charge_e": 2.5}, "B": {"coordination": 4.0, "bond_A": 1.66, "bader_charge_e": 2.19}, "N": {"coordination": 3.8, "bond_A": 1.851, "bader_charge_e": -2.47}}, "mean_stress_in_the_plane_GPa": -0.1}, "gap_eV": {"r²SCAN+rVV10": 4.94, "HSE06": 5.69}}, "uniform_reversal": {"by the layered hexagonal structure": {"motion": "Each buckled layer flattens, and buckles the other way.", "barrier_meV_per_formula_unit": {"r²SCAN+rVV10": 399.9, "r²SCAN": 400.1, "PBEsol": 373.6, "LDA": 385.6, "HSE06": 395.6}, "polarisation_uC_per_cm2": {"r²SCAN+rVV10": 138.9, "r²SCAN": 138.6, "PBEsol": 137.7, "LDA": 139.9}, "steepest_slope_as_a_field_there_and_back_MV_per_cm": {"r²SCAN+rVV10": [36.3, 36.6], "r²SCAN": [36.3, 36.7], "PBEsol": [33.9, 34.2], "LDA": [35.3, 35.6]}, "reversed_state's_energy_meV_per_formula_unit": {"r²SCAN+rVV10": 0.0, "r²SCAN": 0.0, "PBEsol": 0.0, "LDA": 0.0}, "r²SCAN+rVV10": {"anions'_mean_travel_against_the_cations_A": 1.162, "effective_charge_of_an_anion_over_that_travel_e": -2.97, "images": {"charge_switched_uC_per_cm2": [0.0, 7.8, 20.9, 40.3, 66.4, 100.3, 139.0, 177.5, 212.6, 241.2, 260.2, 271.3, 277.7], "energy_meV_per_formula_unit": [0.0, 18.9, 73.0, 160.3, 268.1, 363.5, 400.4, 363.7, 263.1, 143.0, 58.0, 14.3, 0.0], "largest_force_left_eV_per_A": 0.03}}, "top": {"r²SCAN+rVV10": {"a_A": 3.061, "c_A": 4.568, "c_over_a": 1.492, "mean_u": 0.5001, "least_and_most_buckling_of_a_column_A": [-0.01, 0.0], "volume_per_cation_site_A3": 18.54, "by_element": {"Al": {"coordination": 3.5, "bond_A": 1.821, "bader_charge_e": 2.52}, "B": {"coordination": 3.0, "bond_A": 1.488, "bader_charge_e": 2.31}, "N": {"coordination": 3.0, "bond_A": 1.75, "bader_charge_e": -2.5}}, "mean_stress_in_the_plane_GPa": -26.2}, "gap_eV": {"r²SCAN+rVV10": 4.18, "HSE06": 4.89}}}}, "lowest_free_path_found": {"search": "PET-MAD relaxed 10 paths, towards 1 reversed state. The one that was kept, by its r²SCAN+rVV10 top, began as the route by the layered hexagonal structure, taken by single columns. It has 24 high summits in PET-MAD, of which r²SCAN+rVV10 refined 1.", "barrier_meV_per_formula_unit": {"r²SCAN+rVV10": 85.6, "r²SCAN": 81.7, "PBEsol": 84.1, "LDA": 87.8, "HSE06": 82.4}, "r²SCAN+rVV10": {"barrier_eV_per_cell": 4.11, "barrier_over_the_lowest_uniform_one": 0.21, "columns_at_the_top": {"under a fifth of the way": 7, "on their way": 1, "over four fifths of the way": 16}}, "top": {"r²SCAN+rVV10": {"a_A": 3.061, "c_A": 4.99, "c_over_a": 1.63, "mean_u": 0.543, "least_and_most_buckling_of_a_column_A": [-0.69, 0.73], "volume_per_cation_site_A3": 20.25, "by_element": {"Al": {"coordination": 3.9, "bond_A": 1.875, "bader_charge_e": 2.5}, "B": {"coordination": 3.9, "bond_A": 1.649, "bader_charge_e": 2.21}, "N": {"coordination": 3.8, "bond_A": 1.842, "bader_charge_e": -2.48}}, "mean_stress_in_the_plane_GPa": -1.5}, "gap_eV": {"r²SCAN+rVV10": 4.52, "HSE06": 5.26}}}, "changes": {"from": "AlN with B on 8.33% of the cation sites, stress-free", "the barrier to uniform reversal by the layered hexagonal structure, in meV per formula unit": {"r²SCAN+rVV10": 128.7, "r²SCAN": 122.0, "PBEsol": 129.9, "LDA": 139.7, "HSE06": 124.4, "methods_agree_on_the_sign": "yes"}, "the barrier on the lowest free path found, in meV per formula unit": {"r²SCAN+rVV10": 0.6, "r²SCAN": 0.5, "PBEsol": 0.6, "LDA": 0.8, "HSE06": 0.5, "methods_agree_on_the_sign": "too close to tell"}, "the polarisation that reverses by the layered hexagonal structure, in μC/cm²": {"r²SCAN+rVV10": 0.0, "r²SCAN": 0.0, "PBEsol": 0.0, "LDA": 0.0, "methods_agree_on_the_sign": "too close to tell"}}, "r²SCAN+rVV10_structure_at_the_top_by_the_layered_hexagonal_structure": {"cell_A": [[9.184, 0.0, 0.0], [0.0, 10.605, 0.0], [0.0, 0.0, 9.135]], "fractional_positions": {"Al": "0.9970 0.9989 0.9706; 0.1636 0.2499 0.9673; 0.9972 0.1668 0.2336; 0.1681 0.4160 0.2149; 0.0096 0.9977 0.4696; 0.1786 0.2477 0.4735; 0.0012 0.1659 0.7073; 0.1791 0.4179 0.7232; 0.9991 0.5008 0.9696; 0.1661 0.7480 0.9743; 0.9933 0.6682 0.2319; 0.1701 0.9175 0.2125; 0.0104 0.5006 0.4708; 0.1795 0.7489 0.4657; 0.0041 0.6678 0.7085; 0.1736 0.9165 0.7273; 0.3349 0.0003 0.9707; 0.5037 0.2541 0.9903; 0.3337 0.1611 0.2102; 0.4983 0.4273 0.2196; 0.4870 0.2529 0.4539; 0.3395 0.1726 0.7335; 0.3391 0.4960 0.9767; 0.5045 0.7473 0.9521; 0.3427 0.6651 0.2103; 0.5028 0.9082 0.2083; 0.4911 0.7480 0.4875; 0.3369 0.6544 0.7287; 0.4963 0.9208 0.7307; 0.6695 0.0019 0.9714; 0.8329 0.2517 0.9671; 0.6669 0.1678 0.2329; 0.8276 0.4267 0.2334; 0.6528 0.0008 0.4690; 0.8319 0.2536 0.4734; 0.6593 0.1763 0.7077; 0.8270 0.4188 0.7077; 0.6667 0.5011 0.9684; 0.8313 0.7486 0.9543; 0.8273 0.9087 0.2343; 0.6486 0.5028 0.4744; 0.8275 0.7475 0.4851; 0.6608 0.6602 0.7167; 0.8308 0.9195 0.7064", "B": "0.3342 0.9973 0.4701; 0.4985 0.4146 0.7265; 0.3346 0.4979 0.4618; 0.6669 0.6676 0.2236", "N": "0.9978 0.9953 0.2315; 0.1682 0.2484 0.2300; 0.0020 0.1697 0.4687; 0.1956 0.4250 0.4765; 0.0030 0.9974 0.7089; 0.1688 0.2499 0.7108; 0.9985 0.1652 0.9723; 0.1641 0.4163 0.9623; 0.0019 0.4993 0.2325; 0.1708 0.7492 0.2284; 0.0021 0.6728 0.4647; 0.1950 0.9252 0.4707; 0.0033 0.4992 0.7080; 0.1738 0.7470 0.7118; 0.9987 0.6670 0.9760; 0.1626 0.9144 0.9692; 0.3379 0.9952 0.1883; 0.4985 0.2518 0.2291; 0.3359 0.1384 0.4706; 0.4713 0.4267 0.4419; 0.3345 0.0065 0.7527; 0.4968 0.2756 0.7147; 0.3352 0.1733 0.9733; 0.5091 0.4171 0.0032; 0.3268 0.5022 0.1919; 0.5250 0.7368 0.2231; 0.3350 0.6386 0.4722; 0.4714 0.9222 0.4680; 0.3617 0.4852 0.7485; 0.4931 0.7536 0.7167; 0.3352 0.6681 0.9676; 0.5067 0.9132 0.9710; 0.6642 0.0002 0.2309; 0.8309 0.2569 0.2257; 0.6603 0.1725 0.4725; 0.8282 0.4241 0.4736; 0.6623 0.0056 0.7096; 0.8340 0.2505 0.7149; 0.6659 0.1676 0.9683; 0.8330 0.4188 0.9675; 0.6667 0.5280 0.2295; 0.8075 0.7370 0.2229; 0.6605 0.6678 0.5045; 0.8300 0.9175 0.4696; 0.6396 0.4828 0.7129; 0.8352 0.7500 0.7166; 0.6679 0.6631 0.9352; 0.8322 0.9149 0.9715"}}, "run_times": ["one route's r²SCAN+rVV10 relaxations and elastic bands in our DFT code, with starts and steps from PET-MAD (96 atoms): 354 s on 8 vCPUs (AMD EPYC).", "a search for paths with PET-MAD, and its r²SCAN+rVV10 saddles in our DFT code, 2 runs (96 atoms): 2,628 to 4,822 s each on 16 vCPUs (AMD EPYC).", "r²SCAN+rVV10 single points in our DFT code, with a search for lower electronic states and Bader charges (96 atoms): 149 s on 16 vCPUs (AMD EPYC).", "the phases, bands and saddle relaxed again in r²SCAN, in our DFT code, with steps from PET-MAD (96 atoms): 420 s on 8 vCPUs (AMD EPYC).", "r²SCAN single points in our DFT code, with a search for lower electronic states (96 atoms): 34 s on 16 vCPUs (AMD EPYC).", "the phases, bands and saddle relaxed again in PBEsol, in our DFT code, with steps from PET-MAD (96 atoms): 344 s on 8 vCPUs (AMD EPYC).", "PBEsol single points in our DFT code, with a search for lower electronic states (96 atoms): 29 s on 16 vCPUs (AMD EPYC).", "the phases, bands and saddle relaxed again in LDA, in our DFT code, with steps from PET-MAD (96 atoms): 535 s on 8 vCPUs (AMD EPYC).", "LDA single points in our DFT code, with a search for lower electronic states (96 atoms): 25 s on 16 vCPUs (AMD EPYC).", "HSE06 single points in our DFT code, with a search for lower electronic states (96 atoms): 31 s on one H200.", "r²SCAN+rVV10 single points in our DFT code, with a search for lower electronic states and Berry phases (96 atoms): 79 s on 16 vCPUs (AMD EPYC).", "r²SCAN single points in our DFT code, with a search for lower electronic states and Berry phases (96 atoms): 64 s on 16 vCPUs (AMD EPYC).", "PBEsol single points in our DFT code, with a search for lower electronic states and Berry phases (96 atoms): 54 s on 16 vCPUs (AMD EPYC).", "LDA single points in our DFT code, with a search for lower electronic states and Berry phases (96 atoms): 46 s on 16 vCPUs (AMD EPYC)."]}